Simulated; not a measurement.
{"formula": "Cu6InAl6", "space_group": "Immm", "property": "Bader charges", "method": {"name": "r²SCAN, with Bader's analysis of the density", "program": "our DFT code", "known_error": "In our tests on over 100 crystals, our DFT code's and VASP's mean charges of an element differed by 0.01 e in the median, and by about 0.3 e at most, in perchlorates, where our DFT code's match a calculation with all the electrons."}, "notes": ["Sites are numbered by element in the order of the structure's list, and are given only where an element's atoms differ by 0.05 e or more.", "A Bader charge is not an oxidation state: in a salt it's usually smaller, and in an alloy it also counts how the atoms share the space.", "Our own script averages the atoms' charges, and gives any maximum of the density on a bond between two like atoms of a non-metal or metalloid to those atoms.", "Electrons between the atoms, as in an electride, count as an atom's unless the density has a maximum there."], "structure": {"cell": {"a": 5.002, "b": 8.478, "c": 8.74}, "sites": [["Cu", "4g", 0, 0.24, 0], ["Cu", "8k", 0.25, 0.25, 0.25], ["In", "2b", 0, 0.5, 0.5], ["Al", "4h", 0, 0.1536, 0.5], ["Al", "4i", 0, 0, 0.1941], ["Al", "4j", 0.5, 0, 0.3477]], "relaxed_in": "r²SCAN", "starting_structure": "a calculated one from the Alexandria database"}, "values": {"mean_charges_e": {"Cu": -1.04, "In": 0.19, "Al": 1.01}, "charges_of_unlike_sites_e": {"Cu1": -0.87, "Cu2": -1.13, "Al1": 0.87, "Al2": 1.12, "Al3": 1.05}, "mean_basin_volumes_Å3": {"Cu": 16.5, "In": 20.4, "Al": 11.0}}, "ground_state": {"method": "r²SCAN", "program": "our DFT code", "energy_above_hull_meV_per_atom": 94, "magnetic_order": "none"}, "run_times": {"this_property": ["Our DFT code, r²SCAN single point with Bader charges (13 atoms, 500 k-points): 13 s on 16 vCPUs (AMD EPYC)."]}}